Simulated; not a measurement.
{"formula": "CuTa2O6", "space_group": "Pmmm", "property": "Raman spectrum", "method": {"name": "harmonic modes at Γ, from force constants by displacements in r²SCAN", "program": "The DFT code, with our own scripts for the modes and their symmetries", "known_error": "In our tests on 11 magnets with a gap, ten of them with a U, half of 62 measured Raman lines were met within 1.2%, and nine in ten within 3.8%."}, "notes": ["Only a few kinds of bond are examined in naming a mode's motion, so it may also stretch others.", "Scattering by magnons is left out.", "The values leave out spin–orbit coupling.", "The remaining notes are on the crystal's structure and ground state.", "r²SCAN can choose the wrong magnetic order, or give one to a crystal that really has none."], "caution": "The crystal's structure or ground state is in some doubt; see the notes after the results.", "structure": {"cell": {"a": 7.483, "b": 7.516, "c": 7.552}, "sites": [["Cu", "1a", 0, 0, 0], ["Cu", "1b", 0.5, 0, 0], ["Cu", "1c", 0, 0, 0.5], ["Cu", "1f", 0.5, 0.5, 0], ["Ta", "8A", 0.2522, 0.255, 0.2535], ["O", "4u", 0, 0.1876, 0.1817], ["O", "4v", 0.5, 0.2874, 0.3104], ["O", "4w", 0.3118, 0, 0.1828], ["O", "4x", 0.1948, 0.5, 0.2932], ["O", "4y", 0.3131, 0.3164, 0], ["O", "4z", 0.1873, 0.1811, 0.5]], "relaxed_in": "r²SCAN", "starting_structure": "a calculated one from the Open Quantum Materials Database"}, "values": {"lines_allowed_by_symmetry": 48, "strongest_line_cm-1": null, "strongest_line_percent_of_area": null, "strongest_line_efficiency_1e-9_per_cm_per_sr": null, "total_efficiency_1e-9_per_cm_per_sr": null, "lines": [{"frequency_cm-1": 27, "symmetry": "B1g", "kinetic_energy_and_motion": "Ta 96%"}, {"frequency_cm-1": 36, "symmetry": "B2g", "kinetic_energy_and_motion": "Ta 93%"}, {"frequency_cm-1": 49, "symmetry": "B3g", "kinetic_energy_and_motion": "Ta 95%"}, {"frequency_cm-1": 61, "symmetry": "B3g", "kinetic_energy_and_motion": "Ta 98%"}, {"frequency_cm-1": 69, "symmetry": "B2g", "kinetic_energy_and_motion": "Ta 98%"}, {"frequency_cm-1": 72, "symmetry": "B1g", "kinetic_energy_and_motion": "Ta 98%"}, {"frequency_cm-1": 154, "symmetry": "B3g", "kinetic_energy_and_motion": "O 73%, Ta 27%"}, {"frequency_cm-1": 161, "symmetry": "B2g", "kinetic_energy_and_motion": "O 86%"}, {"frequency_cm-1": 170, "symmetry": "Ag", "kinetic_energy_and_motion": "Ta 50%, O 50%"}, {"frequency_cm-1": 179, "symmetry": "B2g", "kinetic_energy_and_motion": "Ta 53%, O 47%"}, {"frequency_cm-1": 186, "symmetry": "B3g", "kinetic_energy_and_motion": "O 64%, Ta 36%"}, {"frequency_cm-1": 193, "symmetry": "Ag", "kinetic_energy_and_motion": "Ta 60%, O 40%"}, {"frequency_cm-1": 193, "symmetry": "B1g", "kinetic_energy_and_motion": "O 75%, Ta 25%"}, {"frequency_cm-1": 204, "symmetry": "Ag", "kinetic_energy_and_motion": "O 56%, Ta 44%"}, {"frequency_cm-1": 217, "symmetry": "B1g", "kinetic_energy_and_motion": "Ta 69%, O 31%"}, {"frequency_cm-1": 248, "symmetry": "Ag", "kinetic_energy_and_motion": "Ta 59%, O 41%"}, {"frequency_cm-1": 271, "symmetry": "Ag", "kinetic_energy_and_motion": "O 80%, Ta 20%"}, {"frequency_cm-1": 280, "symmetry": "B3g", "kinetic_energy_and_motion": "O 97%"}, {"frequency_cm-1": 283, "symmetry": "B2g", "kinetic_energy_and_motion": "O 99%"}, {"frequency_cm-1": 285, "symmetry": "B1g", "kinetic_energy_and_motion": "O 100%"}, {"frequency_cm-1": 316, "symmetry": "Ag", "kinetic_energy_and_motion": "O 97%"}, {"frequency_cm-1": 328, "symmetry": "B1g", "kinetic_energy_and_motion": "O 90%; stretches Ta–O and Cu–O"}, {"frequency_cm-1": 331, "symmetry": "B2g", "kinetic_energy_and_motion": "O 68%, Ta 32%"}, {"frequency_cm-1": 332, "symmetry": "Ag", "kinetic_energy_and_motion": "O 95%"}, {"frequency_cm-1": 335, "symmetry": "B3g", "kinetic_energy_and_motion": "O 62%, Ta 38%"}, {"frequency_cm-1": 395, "symmetry": "B2g", "kinetic_energy_and_motion": "O 93%"}, {"frequency_cm-1": 397, "symmetry": "Ag", "kinetic_energy_and_motion": "O 92%"}, {"frequency_cm-1": 402, "symmetry": "B3g", "kinetic_energy_and_motion": "O 98%"}, {"frequency_cm-1": 408, "symmetry": "Ag", "kinetic_energy_and_motion": "O 93%"}, {"frequency_cm-1": 424, "symmetry": "B1g", "kinetic_energy_and_motion": "O 100%; stretches Cu–O"}, {"frequency_cm-1": 432, "symmetry": "Ag", "kinetic_energy_and_motion": "O 92%"}, {"frequency_cm-1": 450, "symmetry": "Ag", "kinetic_energy_and_motion": "O 79%, Ta 21%"}, {"frequency_cm-1": 472, "symmetry": "B1g", "kinetic_energy_and_motion": "O 100%; stretches Ta–O"}, {"frequency_cm-1": 477, "symmetry": "B2g", "kinetic_energy_and_motion": "O 99%; stretches Ta–O"}, {"frequency_cm-1": 487, "symmetry": "B3g", "kinetic_energy_and_motion": "O 100%; stretches Ta–O"}, {"frequency_cm-1": 520, "symmetry": "B3g", "kinetic_energy_and_motion": "O 99%; stretches Ta–O"}, {"frequency_cm-1": 528, "symmetry": "Ag", "kinetic_energy_and_motion": "O 94%; stretches Cu–O"}, {"frequency_cm-1": 531, "symmetry": "B1g", "kinetic_energy_and_motion": "O 100%; stretches Ta–O"}, {"frequency_cm-1": 537, "symmetry": "B2g", "kinetic_energy_and_motion": "O 99%; stretches Ta–O"}, {"frequency_cm-1": 545, "symmetry": "Ag", "kinetic_energy_and_motion": "O 96%; stretches Cu–O"}, {"frequency_cm-1": 568, "symmetry": "Ag", "kinetic_energy_and_motion": "O 96%; stretches Cu–O"}, {"frequency_cm-1": 576, "symmetry": "Ag", "kinetic_energy_and_motion": "O 98%; stretches Cu–O"}, {"frequency_cm-1": 624, "symmetry": "B3g", "kinetic_energy_and_motion": "O 100%; stretches Ta–O"}, {"frequency_cm-1": 629, "symmetry": "B2g", "kinetic_energy_and_motion": "O 100%; stretches Ta–O"}, {"frequency_cm-1": 646, "symmetry": "B1g", "kinetic_energy_and_motion": "O 100%; stretches Ta–O"}, {"frequency_cm-1": 874, "symmetry": "B2g", "kinetic_energy_and_motion": "O 100%; stretches Ta–O"}, {"frequency_cm-1": 875, "symmetry": "B3g", "kinetic_energy_and_motion": "O 100%; stretches Ta–O"}, {"frequency_cm-1": 911, "symmetry": "B1g", "kinetic_energy_and_motion": "O 100%; stretches Ta–O"}], "optical_modes_by_where_symmetry_allows_them": {"Raman": "15Ag + 11B1g + 11B2g + 11B3g", "infrared": "16B1u + 16B2u + 16B3u", "neither Raman nor infrared": "9Au"}}, "ground_state": {"method": "r²SCAN", "program": "dft", "energy_above_hull_meV_per_atom": 2, "magnetic_order": "ferrimagnetic", "kind_of_order_is_decided_in_this_method": false}, "notes_on_the_results": {"notes": ["The lines' areas aren't calculated. The DFT code gives a magnet's only in a GGA, and in PBEsol without a U this one has no gap, or almost none.", "A separate calculation of its harmonic spectrum, by frozen waves, found no imaginary mode at its own wavevectors.", "The remaining notes are on the crystal's structure and ground state.", "The magnetic order is undecided, since the lowest states are too close to rank with confidence. Its opposed Cu moments are equal, as in an antiferromagnet, and it counts as ferrimagnetic only because no symmetry relates their sites.", "Without a U, the gap in r²SCAN of a compound with moments on an open d shell can be several times too narrow."]}, "run_times": {"this_property": ["r²SCAN finite-difference Γ-point phonons with their ground state, 2 runs (36 atoms, spin-polarised): 16 min (54 k-points) and 49 min (200 k-points) on 16 vCPUs (AMD EPYC).", "PBEsol single point (36 atoms, 3×3×3 k-mesh, spin-polarised): 33 s on 4 vCPUs (Intel Xeon).", "Together these used 17 vCPU-hours."]}}